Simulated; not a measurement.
{"formula": "Ba3ScSb3", "space_group": "P2_1/c", "property": "spin–orbit splittings at the band edges", "method": {"name": "r²SCAN with spin–orbit coupling", "program": "dft", "known_error": "In our tests on 11 semiconductors with no atom heavier than tellurium, r²SCAN's split-off energies were typically 5% under the measured ones (in Carrier and Wei, arXiv:cond-mat/0403409), while its gaps are usually too narrow, and its spin splittings have had only one test against measurement (Sakano et al., arXiv:1205.3005)."}, "notes": ["The bands, and so the gap, were made self-consistent with spin–orbit coupling, with no atom moved.", "The crystal has an inversion, which with time reversal keeps every level twofold, so no band's spins are split.", "Coordinates of k are in the reciprocal axes of the conventional cell.", "The remaining notes are on the crystal's structure and ground state.", "The gap in r²SCAN+rVV10 is typically 20 to 30% too narrow, by our tests."], "structure": {"cell": {"a": 9.746, "b": 8.628, "c": 13.705, "beta": 99.29}, "sites": [["Ba", "4e", 0.0961, 0.2357, 0.0835], ["Ba", "4e", 0.2156, 0.7381, 0.2232], ["Ba", "4e", 0.4028, 0.178, 0.8808], ["Sc", "4e", 0.3234, 0.5806, 0.9616], ["Sb", "4e", 0.1054, 0.074, 0.3415], ["Sb", "4e", 0.2462, 0.6113, 0.4932], ["Sb", "4e", 0.4367, 0.0774, 0.6385]], "relaxed_in": "r²SCAN+rVV10", "starting_structure": "a calculated one from the Alexandria database"}, "values": {"r²SCAN_gap_without_the_coupling_eV": 1.32, "r²SCAN_gap_with_the_coupling_eV": 1.27, "valence_top_at": "near k = (0, 0.38, 0)", "conduction_bottom_at": "near k = (0.25, 0.42, −0.04)", "valence_spin_splitting_meV": 0, "valence_spin_splitting_coefficient_α_eV_Å": 0, "conduction_spin_splitting_meV": 0, "conduction_spin_splitting_coefficient_α_eV_Å": 0}, "ground_state": {"method": "r²SCAN+rVV10", "program": "dft", "energy_above_hull_meV_per_atom": 0, "magnetic_order": "none"}, "notes_on_the_results": {"notes": ["Without the coupling, neither edge is a threefold level that lies clear of the other bands, so no split-off energy is given."]}, "run_times": {"this_property": ["r²SCAN single point, 2 runs (28 atoms): 37 s (12 k-points) and 39 s (36 k-points) on 4 vCPUs.", "r²SCAN single point with band energies, 2 runs (28 atoms, 12 k-points): 93 s (bands at 37 k-points) and 2.9 min (bands at 10 k-points) on 4 vCPUs.", "r²SCAN single point with band energies (28 atoms, 12 k-points, bands at 49 k-points): 4 s on one H100 GPU.", "r²SCAN+SOC single point with band energies (28 atoms, 12 k-points, with a search for the band edges over many further k-points): 95 s on 16 vCPUs (AMD EPYC).", "Together these used 48 vCPU-minutes and 4 s of an H100."]}}